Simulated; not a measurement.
{"formula": "Rb3NaTh2S6", "space_group": "C2/m", "property": "refractive index and optical absorption", "method": {"name": "r²SCAN+rVV10 by independent particles, moved to HSE06's gap, without excitons, local fields, phonons or spin–orbit coupling", "program": "dft", "known_error": "In our tests on 54 crystals with direct gaps over 1.2 eV, it missed the refractive index measured below the gap by 3% on average, while Abbe numbers were about a quarter too high, and absorption near the edge was often only half the measured."}, "notes": ["The onsets share the error of HSE06's gap. In our tests on 150 semiconductors to which it gave 1 to 4 eV, HSE06 missed the measured gap by 0.3 eV on average, and was up to about 1 eV too narrow in ionic ones.", "Coordinates of k are in the reciprocal axes of the conventional cell.", "The remaining notes are on the crystal's structure and ground state.", "The gap in r²SCAN+rVV10 is typically 20 to 30% too narrow, by our tests."], "values": {"refractive_index_at_long_wavelengths": 2.1, "electronic_permittivity": 4.4, "refractive_index_at_589_nm": 2.19, "refractive_index_at_589_nm_by_polarisation": {"perpendicular to the ab plane": 2.13, "along b": 2.22, "along a": 2.22}, "birefringence_at_long_wavelengths": 0.074, "birefringence_at_589_nm": 0.093, "abbe_number": 17, "onset_of_direct_absorption_at_1_per_μm_eV": 4.04, "onset_above_band_gap_eV": 0.15, "onset_of_direct_absorption_at_10_per_μm_eV": 4.21, "direct_absorption_at_589_nm_per_μm": 0, "efficiency_of_an_ideal_solar_cell_0.5_μm_thick_by_direct_absorption_percent": 0.0}, "structure": {"cell": {"a": 7.295, "b": 12.628, "c": 7.965, "beta": 107.55}, "sites": [["Rb", "2a", 0, 0, 0], ["Rb", "4g", 0, 0.3436, 0], ["Na", "2d", 0, 0.5, 0.5], ["Th", "4h", 0, 0.1675, 0.5], ["S", "4i", 0.2119, 0, 0.696], ["S", "8j", 0.2452, 0.3218, 0.7018]], "relaxed_in": "r²SCAN+rVV10", "starting_structure": "a calculated one from the Alexandria database"}, "ground_state": {"method": "r²SCAN+rVV10", "program": "dft", "energy_above_hull_meV_per_atom": 0, "magnetic_order": "none"}, "notes_on_the_results": {"notes": ["Every transition is moved up by 0.57 eV, which makes the least direct gap 3.89 eV, as in HSE06. That is also its band gap, to within 0.02 eV.", "The transition across r²SCAN+rVV10's least direct gap, at the zone-boundary point k = (0, 1, 0), is forbidden or nearly so: its Kane energy 2|p|²/m is under 0.01 eV. The first transition at that point whose mean Kane energy is 1 eV or more lies 0.27 eV higher.", "The polarisations' onsets lie close together: their spread, from where one reaches 1 per μm to where all do, is 0.04 eV.", "Up to 11 eV, the mean ε₂, smoothed by 0.1 eV, has peaks of 6.1 at 5.5 eV and 5.5 at 9.1 eV."]}, "run_times": {"this_property": ["HSE06 single point with band energies (12 atoms, 18 k-points, bands at 6 k-points): 15 s on 16 vCPUs (AMD EPYC).", "r²SCAN+rVV10 single point with independent-particle optics (12 atoms, 48 k-points, 134 bands, k·p interpolation between the k-points): 57 s on 4 vCPUs (AMD EPYC).", "r²SCAN+rVV10 single point with independent-particle optics (12 atoms, 48 k-points, 1 k-point for the optics, 51 empty bands): 21 s on 4 vCPUs (AMD EPYC).", "Together these used 9.2 vCPU-minutes."]}}